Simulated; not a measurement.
{"formula": "Ba3Ga3NbSi2O14", "space_group": "P321", "property": "electric field gradients and quadrupole couplings", "method": {"name": "r²SCAN", "program": "dft", "known_error": "In our tests on 74 crystals, 83 quadrupole couplings of various elements lay typically 10% from the measured ones, and within 25% four times in five, though small ones can be far off."}, "notes": ["The gradients are for atoms at rest. Vzz is the tensor's principal value of largest size. A coupling is the size of eQVzz/h, for the isotope's tabulated quadrupole moment Q (Stone, IAEA, INDC(NDS)-0833, 2021). A site's number counts its element's sites in the structure's order.", "The remaining notes are on the crystal's structure and ground state.", "In a wide-gap oxide of Ti, V, Nb, Ta, Mo or W, the gap in r²SCAN is typically 0 to 15% below the measured edge of absorption, by our tests."], "caution": "Some of these results are doubtful; see the notes after them.", "structure": {"cell": {"a": 8.538, "c": 5.199}, "sites": [["Ba", "3e", 0.4304, 0, 0], ["Ga", "3f", 0.7438, 0, 0.5], ["Nb", "1a", 0, 0, 0], ["Si", "2d", "1/3", "2/3", 0.4805], ["O", "2d", "1/3", "2/3", 0.7872], ["O", "6g", 0.1096, 0.8925, 0.7736], ["O", "6g", 0.1758, 0.701, 0.3548]], "relaxed_in": "r²SCAN", "starting_structure": "a calculated one from the Materials Project"}, "values": {"sites": {"Ba": {"Vzz_1e21_V_per_m2": -7.37, "asymmetry": 0.92, "isotope": "137Ba", "quadrupole_coupling_size_MHz": 42.0, "highest_NQR_line_MHz": 23.8}, "Ga": {"Vzz_1e21_V_per_m2": -6.82, "asymmetry": 0.01, "Vzz_axis": "at 26° to its shortest bond (to O)", "isotope": "69Ga", "quadrupole_coupling_size_MHz": 28.2, "highest_NQR_line_MHz": 14.1}, "Nb": {"Vzz_1e21_V_per_m2": -4.96, "asymmetry": 0.0, "isotope": "93Nb", "quadrupole_coupling_size_MHz": 38.3, "highest_NQR_line_MHz": 6.39}, "Si": {"Vzz_1e21_V_per_m2": -2.36, "asymmetry": 0.0}, "O1": {"Vzz_1e21_V_per_m2": 3.84, "asymmetry": 0.0, "isotope": "17O", "quadrupole_coupling_size_MHz": 2.38, "highest_NQR_line_MHz": 0.713}, "O2": {"Vzz_1e21_V_per_m2": 6.47, "asymmetry": 0.04, "isotope": "17O", "quadrupole_coupling_size_MHz": 4.01, "highest_NQR_line_MHz": 1.2}, "O3": {"Vzz_1e21_V_per_m2": 7.14, "asymmetry": 0.31, "isotope": "17O", "quadrupole_coupling_size_MHz": 4.42, "highest_NQR_line_MHz": 1.3}}}, "ground_state": {"method": "r²SCAN", "program": "dft", "energy_above_hull_meV_per_atom": 0, "magnetic_order": "none"}, "notes_on_the_results": {"notes": ["By Löwdin's projections, Ga's p orbital along the axis of Vzz holds 0.44 electrons, and the two across it 0.41 each on average. These counts move charge from anions to cations, so they compare only between sites with like neighbours, and to about 0.03 electron. So small an imbalance says little about the gradient.", "Where the asymmetry is near 1, Vzz's sign and axis say little."]}, "run_times": {"this_property": ["r²SCAN single point with electric field gradients (23 atoms, 144 k-points): 19 s on 4 vCPUs (AMD EPYC).", "r²SCAN single point (23 atoms, 144 k-points): 25 s on 4 vCPUs (AMD EPYC).", "Together these used 2.9 vCPU-minutes."]}}